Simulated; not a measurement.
{"series": "on hydroxylated hexagonal La₂O₃(0001), with 10.0 OH per nm²: HfL₄ binds at O–H and loses L as HL", "what_changes": "the ligand L", "about": "These values are gathered from the members' own records, and the series may have further members that aren't given here. A pair of members is compared in the methods that have both. The methods disagree on it if two put it in opposite orders, each by more than any stated margin, and it's otherwise too close to tell if one is within that margin. Signs are counted likewise. A percentage is null where the mean size is within the margin. Agreement between methods doesn't show that they're right.", "quantities": [{"quantity": "the barrier from the lowest earlier minimum on the surface to the saddle, in eV"}, {"quantity": "the largest rise on the whole way from the reactants to the products, any desorption included, in eV"}, {"quantity": "the saddle's energy from the gas, in eV"}, {"quantity": "the adsorption energy, in eV"}, {"quantity": "the reaction energy, in eV", "methods_and_checks": ["Plane-wave PAW DFT on slabs in the DFT code, with no zero-point terms. A learned potential proposed the structures, r²SCAN+rVV10 converged them, and any other method is a single point on those. This sort of step missed our check against measurements. Against 4 measured apparent activation energies, of silanes with silica's OH and of water with Al–CH₃, with zero-point terms added, r²SCAN+rVV10 was off by 0.27 eV on average (31% of their mean size), and too low in 2. On the same structures the error was 0.26 eV (30%) in HSE06-D3(BJ), 0.28 eV (33%) in rev-vdW-DF2, 0.48 eV (56%) in RPBE. Of 5 differences over 0.3 eV between those cases, r²SCAN+rVV10 had the right sign in 3, and was off by 0.45 eV (55%) on average. One reference was measured in supercritical CO₂, and one is our slope through two measured rates. No barrier of a metal precursor, or on a nitride, was checked. As a rough test of energies, one molecule's ligand exchanges in r²SCAN+rVV10 released this share of a whole cycle's measured heat, which includes the film's condensation: 72% for Al₂O₃. RPBE has no dispersion term, so can put a state that dispersion binds, as it does a large adsorbed molecule, far too high. The methods' agreement is therefore also counted without it."], "members": [{"member": "Cl", "note": "Its own record lists a doubt.", "r²SCAN+rVV10": -2.81, "HSE06-D3(BJ)": -3.1, "rev-vdW-DF2": -2.46, "RPBE": -1.34, "ωB97M-V": -2.92}, {"member": "NEtMe", "note": "Its own record lists a doubt.", "r²SCAN+rVV10": -2.53, "HSE06-D3(BJ)": -2.85, "rev-vdW-DF2": -2.24, "RPBE": -0.82, "ωB97M-V": -2.59}, {"member": "NMe₂", "note": "Its own record lists a doubt. Its largest rise ends at a product far above its lowest.", "r²SCAN+rVV10": -2.42, "HSE06-D3(BJ)": -2.63, "rev-vdW-DF2": -2.02, "RPBE": -0.54, "ωB97M-V": -2.54}], "agreement": {"margin": 0.03, "all methods but RPBE": {"on_each_member's_sign": {"agree": 3, "disagree": 0}, "on_each_pair's_order": {"agree": 3, "disagree": 0}}, "all methods": {"on_each_member's_sign": {"agree": 3, "disagree": 0}, "on_each_pair's_order": {"agree": 3, "disagree": 0}}, "HSE06-D3(BJ) against r²SCAN+rVV10": {"on_each_member's_sign": {"agree": 3, "disagree": 0}, "on_each_pair's_order": {"agree": 3, "disagree": 0}, "mean_difference": -0.273, "mean_absolute_difference_as_percent_of_the_mean_size": 10.6, "mean_absolute_difference_in_changes_between_members_as_percent_of_their_mean_size": 28.2}, "rev-vdW-DF2 against r²SCAN+rVV10": {"on_each_member's_sign": {"agree": 3, "disagree": 0}, "on_each_pair's_order": {"agree": 3, "disagree": 0}, "mean_difference": 0.347, "mean_absolute_difference_as_percent_of_the_mean_size": 13.4, "mean_absolute_difference_in_changes_between_members_as_percent_of_their_mean_size": 28.2}, "ωB97M-V against r²SCAN+rVV10": {"on_each_member's_sign": {"agree": 3, "disagree": 0}, "on_each_pair's_order": {"agree": 3, "disagree": 0}, "mean_difference": -0.0967, "mean_absolute_difference_as_percent_of_the_mean_size": 3.7, "mean_absolute_difference_in_changes_between_members_as_percent_of_their_mean_size": 15.4}, "RPBE against r²SCAN+rVV10": {"on_each_member's_sign": {"agree": 3, "disagree": 0}, "on_each_pair's_order": {"agree": 3, "disagree": 0}, "mean_difference": 1.69, "mean_absolute_difference_as_percent_of_the_mean_size": 65.2, "mean_absolute_difference_in_changes_between_members_as_percent_of_their_mean_size": 105.1}}}]}